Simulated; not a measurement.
{"formula": "AgTa(PO4)2", "space_group": "C2/m", "property": "dielectric response", "method": {"name": "r²SCAN perturbation theory, at 0 K", "program": "dft", "known_error": "In our tests against measurements, in r²SCAN, electronic permittivities under 5, in transition metals' compounds, were typically 10% off (4 crystals), and static ones under 20 were 4% off (85, mostly measured at room temperature)."}, "notes": ["The indices and the reflectance, at normal incidence, hold well below the gap and above the vibrations, and the polarisability is by Clausius and Mossotti's relation. A single permittivity is a mean over directions, and the single index and the reflectance follow from the mean electronic permittivity. The principal indices are listed lowest first, and the birefringence is their spread.", "Tensors have x along a and y in the plane of a and b, and a Born tensor is that of the atom at its site's listed position, with a row for each direction of the field. An element's sites are numbered in the structure's order.", "The listed frequencies are harmonic, at Γ and transverse, with each degenerate set given once. Stability away from Γ wasn't calculated.", "The values leave out spin–orbit coupling.", "The remaining notes are on the crystal's structure and ground state.", "r²SCAN puts Cu's and Ag's filled d levels too high, so such a compound's gap is typically 0.8 to 1.5 eV too narrow, and can close.", "With spin–orbit coupling a gap in r²SCAN is usually too narrow, so it needn't be nearer the real one than the gap without."], "structure": {"cell": {"a": 8.653, "b": 5.262, "c": 8.106, "beta": 99.32}, "sites": [["Ag", "2a", 0, 0, 0], ["Ta", "2c", 0, 0, 0.5], ["P", "4i", 0.3159, 0, 0.2907], ["O", "4i", 0.1984, 0, 0.417], ["O", "4i", 0.239, 0, 0.1135], ["O", "8j", 0.0778, 0.2643, 0.6653]], "relaxed_in": "r²SCAN", "starting_structure": "a calculated one from the Alexandria database"}, "values": {"static_permittivity": 8.62, "electronic_permittivity": 3.04, "ionic_permittivity": 5.58, "refractive_index": 1.74, "principal_refractive_indices": [1.699, 1.743, 1.786], "birefringence": 0.087, "reflectance_below_the_gap": 0.073, "electronic_polarisability_Å3_per_formula_unit": 17.6, "static_permittivity_tensor": [[9.55, 0, 0.07], [0, 9.85, 0], [0.07, 0, 6.46]], "electronic_permittivity_tensor": [[3.16, 0, 0.08], [0, 3.04, 0], [0.08, 0, 2.91]], "born_charges_e": [{"site": "Ag", "mean": 1.11, "tensor": [[1.4, 0, 0.22], [0, 0.6, 0], [0.46, 0, 1.34]]}, {"site": "Ta", "mean": 6.58, "tensor": [[7.25, 0, 1.28], [0, 7.21, 0], [-0.71, 0, 5.28]]}, {"site": "P", "mean": 4.48, "tensor": [[4.75, 0, -0.12], [0, 4.83, 0], [0.46, 0, 3.86]]}, {"site": "O1", "mean": -2.24, "tensor": [[-4.06, 0, 1.42], [0, -1.14, 0], [1.12, 0, -1.52]]}, {"site": "O2", "mean": -1.53, "tensor": [[-1.49, 0, -0.48], [0, -1.03, 0], [-0.57, 0, -2.08]]}, {"site": "O3", "mean": -2.28, "tensor": [[-1.76, -1.25, -0.78], [-1.11, -3.29, -1.35], [-0.44, -0.89, -1.79]]}], "infrared_active_frequencies_cm-1": [42, 54, 124, 153, 205, 222, 240, 293, 346, 389, 424, 517, 588, 633, 909, 914, 1041, 1198], "permittivity_that_each_adds": [0.05, 0.51, 0.21, 0.16, 0.72, 0.01, 1.37, 0.69, 0.27, 0.22, 0.14, 0.08, 0.0, 0.05, 0.44, 0.46, 0.08, 0.11], "other_optical_frequencies_cm-1": [55, 125, 147, 231, 271, 368, 429, 447, 540, 580, 636, 941, 947, 1099, 1267], "highest_polar_longitudinal_frequency_cm-1": 1281}, "ground_state": {"method": "r²SCAN", "program": "dft", "energy_above_hull_meV_per_atom": 13, "magnetic_order": "none"}, "notes_on_the_results": {"notes": ["Of the 5.58 that the ions add to the mean permittivity, 1.37 comes from the vibration at 240 cm⁻¹ (kinetic energy 61% O and 37% Ta), 0.72 from that at 205 cm⁻¹ (47% O and 37% Ta) and 0.69 from that at 293 cm⁻¹ (59% O, 18% Ta and 16% Ag). The lowest vibration that adds 0.1 or more is at 54 cm⁻¹ (75% Ag and 12% Ta), and adds 0.51. The polar vibrations' mean frequency, weighted by what each adds and taken over inverse squares, is 149 cm⁻¹. That leaves out those under 54 cm⁻¹, which together add only 0.05.", "The lowest optical vibration's kinetic energy is 77% Ag and 13% Ta, and the highest one's 59% O and 41% P.", "The structure's symmetry forbids piezoelectricity."]}, "run_times": {"this_property": ["r²SCAN DFPT Γ-point phonons, permittivity and Born charges with their ground state (12 atoms, 96 k-points, further k-points of its own for the field's response): 31 s on 16 vCPUs (AMD EPYC)."]}}